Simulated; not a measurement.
{"formula": "Tl4Se2S", "space_group": "Cmcm", "property": "plasma frequency and Fermi velocity", "method": {"name": "r²SCAN+rVV10", "program": "The DFT code and BoltzTraP2 26.3.1", "known_error": "In our tests on 28 metals, its plasma frequencies missed the measured ones by 13% in the median and were mostly too high, most of all in the magnets Fe and FeSn, at 1.7 and 2.6 times the measured."}, "notes": ["BoltzTraP2 interpolated the bands from 11800 irreducible k-points. The sums over the Fermi surface are at 300 K, without spin–orbit coupling. The plasma frequency is Drude's, unscreened. All electrons are taken to have one mean free path λ, which isn't calculated. Correlations that make electrons heavier are left out."], "caution": "Some of these results are doubtful; see the notes after them.", "structure": {"cell": {"a": 4.262, "b": 14.711, "c": 13.461}, "sites": [["Tl", "4a", 0, 0, 0], ["Tl", "4c", 0, 0.4546, 0.25], ["Tl", "8f", 0, 0.291, 0.6281], ["Se", "8f", 0, 0.3518, 0.0858], ["S", "4c", 0, 0.0577, 0.25]], "relaxed_in": "r²SCAN+rVV10", "starting_structure": "a calculated one from the Alexandria database"}, "values": {"plasma_frequency_eV": 0.6, "rms_fermi_velocity_1e5_m_per_s": 3.39, "resistivity_times_mean_free_path_1e-16_ohm_m2": 487, "lowest_plasma_frequency_eV": 0.47, "highest_plasma_frequency_eV": 0.7, "resistivity_times_mean_free_path_along_best_axis_1e-16_ohm_m2": 381, "resistivity_times_mean_free_path_along_worst_axis_1e-16_ohm_m2": 795}, "ground_state": {"method": "r²SCAN+rVV10", "program": "dft", "energy_above_hull_meV_per_atom": 41, "magnetic_order": "none"}, "notes_on_the_results": {"notes": ["The plasma frequency is 0.70 eV along c, 0.62 along b and 0.47 along a, with a root mean square of 0.60. On their own k-mesh, these sums have 0.037 states per eV and atom at the Fermi level.", "The resistivity times λ is 381 × 10⁻¹⁶ Ω m² along c, 439 along b and 795 along a, with a harmonic mean of 487.", "In this method it has few carriers, whose number rests on a slight overlap of the bands, so these figures are only rough.", "The remaining notes are on the crystal's structure and ground state.", "The ground state's bands, in r²SCAN+rVV10, touch or overlap only slightly, and that functional can close a real gap."]}, "run_times": {"this_property": ["r²SCAN+rVV10 single point with band energies, 21 runs (14 atoms, 108 k-points): from 23 s (bands at 114 k-points) to 2.4 min (bands at 1,399 k-points) on 16 vCPUs, summing to 25 min.", "BoltzTraP2, band interpolation and Boltzmann transport, 5 runs (14 atoms, 4 bands): from 3 s (114 irreducible k-points) to 13 s (1,602 irreducible k-points) on 4 vCPUs (AMD EPYC), summing to 26 s.", "BoltzTraP2, band interpolation and Boltzmann transport, 2 runs (14 atoms, 4 bands): 43 s (4,197 irreducible k-points) and 8.5 min (11,800 irreducible k-points) on 32 vCPUs.", "Together these used 11 vCPU-hours."]}}